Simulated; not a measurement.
{"formula": "Sr3IrO6", "space_group": "R-3", "property": "band gap", "method": {"name": "HSE06, without phonons or spin–orbit coupling", "program": "dft", "known_error": "In our one test on a magnet of a 4d or 5d metal HSE06's gap was about 2 eV wider than the measured one, and in 44 magnetic insulators of 3d metals it missed by 0.7 eV on average."}, "notes": ["The least direct gap is taken within one spin.", "Spin–orbit coupling, which is left out, may change this gap.", "Coordinates of k are in the reciprocal axes of the conventional cell.", "The remaining notes are on the crystal's structure and ground state.", "The magnetic orders were compared without spin–orbit coupling, which is strong on Ir, and can change which is lowest.", "r²SCAN can choose the wrong magnetic order, or give one to a crystal that really has none."], "values": {"band_gap_eV": 2.15, "gap_type": "indirect", "valence_top_at": "Γ", "conduction_bottom_at": "zone-boundary point k = (0, 1, 0.5)", "least_direct_gap_eV": 2.24, "least_direct_gap_at": "zone-boundary point k = (0.5, 0.5, 0)", "band_gap_with_spin_orbit_eV": null}, "structure": {"cell": {"a": 9.841, "c": 11.389}, "sites": [["Sr", "18f", 0.0409, 0.27, 0.2039], ["Ir", "3a", 0, 0, 0], ["Ir", "3b", 0, 0, 0.5], ["O", "18f", 0.0261, 0.1724, 0.9014], ["O", "18f", 0.0255, 0.1768, 0.4059]], "relaxed_in": "r²SCAN", "starting_structure": "a calculated one from the Alexandria database"}, "ground_state": {"method": "r²SCAN", "program": "dft", "energy_above_hull_meV_per_atom": 38, "band_gap_eV": 0.93, "band_gap_with_spin_orbit_eV": 0.79, "magnetic_order": "ferrimagnetic"}, "notes_on_the_results": {"notes": ["Both edges belong to the spin of the negative moments.", "HSE06 with spin–orbit coupling isn't set up here for magnets. The change that the coupling makes in r²SCAN would leave a gap of 2.01 eV, but what it does to this partly filled shell there needn't hold in HSE06.", "The remaining notes are on the crystal's structure and ground state.", "The crystal lies 38 meV per atom above another structure of this formula, one built by analogy with a form of Sr₃WO₆, in space group P1.", "Its opposed Ir moments are equal, as in an antiferromagnet, and it counts as ferrimagnetic only because no symmetry relates their sites."]}, "run_times": {"this_property": ["HSE06 single point with band energies (20 atoms, 3×3×3 k-mesh, bands at 3 k-points, spin-polarised): 40 s on 16 vCPUs (AMD EPYC)."]}}